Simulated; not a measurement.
{"material": "ZrRuSi on InAlAs₂(110)", "family": "metallic compounds on III–V and II–VI semiconductors", "design": {"semiconductor": "InAlAs2", "face": "(110)", "contact": "ZrRuSi"}, "name": "ZrRuSi on InAlAs₂(110)", "semiconductor": "InAlAs2", "semiconductor_face": "(110)", "contact": "ZrRuSi", "contact_structure": "relaxed from COD 1527597", "contact_space_group": "P-62m", "spin": "none, so any magnetic order is left out", "terminating_element": null, "segregated_element": null, "method": "Periodic cells of alternating semiconductor and contact, each with two interfaces and its own orientation of the contact, which takes the strain. The learned potential PET-MAD chose each cell's endings and arrangement. Our DFT code then relaxed all but the semiconductor's middle in r²SCAN (PAW, 480 eV). A barrier joins r²SCAN's Fermi level to the bulk's HSE06 band edges through the electrostatic potential in that middle, with spin–orbit coupling in the valence edge. It and the interface energy are means of the cell's two interfaces. The interface energy is against the bulk semiconductor and the strained contact, whose strain energy is the learned potential's, at the chemical potentials given, which are in the middle of any range that is left free, and against the pure element for any added atoms. That with no reservoir has each cell at the potentials that favour it least, of those that the two crystals allow with the difference between the two mixed elements held as given. A relaxation has settled once its forces are under 0.12 eV/Å and the next step promises under 0.03 eV, or once they are under 0.35 eV/Å and two steps have gained under 0.03 eV.", "check_against_measurements": {"summary": "This method failed its comparison with measurements on such contacts. Against 47 published barriers of cleanly laid contacts on III–V crystals, nearly all pure metals and two on an antimony-covered face, it was 0.30 eV off (root mean square), and 0.19 eV too low on average. The difference between two contacts on one crystal was 0.22 eV off, which is worse than the 0.17 eV of predicting none, though the difference between two semiconductors under one metal did beat that. These compounds, the ordered alloys and interface energies are unchecked. So these values are this method's, and aren't known to be a real contact's.", "properties": {}}, "notes": ["arsenic's chemical potential is against its layers as r²SCAN relaxed them, which lie much further apart than in grey arsenic", "every interface is clean and at 0 K; the search lets the outer 3 to 4 Å of each crystal mix, which for a reactive metal can take up most or all of the contact, as that may be only 11 Å thick", "the search is short and can miss the lowest arrangement, and the barriers have no image lowering or band bending", "the k-mesh is shifted to leave out the zone's centre, so states at a band's very edge aren't sampled; a negative barrier means that the Fermi level lies in the band, and its size is rough", "VASP supplied the band edges' small steps from the k-mesh to the true extrema, and the spin–orbit shift", "the two mixed elements' chemical potentials differ as the energies of formation of InAs and AlAs do, or as nearly as the contact allows", "InAlAs₂ is an ordered crystal, which stands for the alloy with equal parts"], "caution": "Some of these results are doubtful; see the notes after them.", "electron_barrier_eV": 0.46, "hole_barrier_eV": 0.9, "hse06_band_gap_eV": 1.36, "interface_energy_J_per_m2": 1.0, "interface_energy_with_no_reservoir_J_per_m2": 2.2, "values_are": "means over the cells", "cells_without_a_result": 0, "barrier_standard_error_eV": 0.25, "barrier_standard_error_is": "from these cells' scatter", "chemical_potentials_against_the_elements_eV": {"In": -0.37, "Al": -0.85, "As": -0.37, "Zr": -0.99, "Ru": -0.99, "Si": -0.99}, "cells": [{"contact_face": "(10-10)", "contact_strains_percent": [4.9, -5.3], "area_angstrom2": 98.1, "formula": "Al22As50In24Ru24Si24Zr32", "electron_barrier_eV": 0.71, "hole_barrier_eV": 0.65, "interface_energy_J_per_m2": 0.81, "k_mesh": [4, 2, 1], "largest_force_eV_per_angstrom": 0.039, "relaxation_settled": true, "thickest_mixed_layer_angstrom": 0.0, "contact_atoms": 80, "contact_atoms_over_3.6_angstrom_from_the_semiconductors": 54, "structure_from_the_learned_potential": {"lattice_angstrom": [[4.156, 5.901, 0.0], [-12.467, 5.901, 0.0], [-0.847, 3.922, 38.276]], "species": ["Ru", "Ru", "Ru", "Ru", "Si", "Si", "Si", "Si", "Zr", "Zr", "Zr", "Zr", "Zr", "Zr", "Zr", "Zr", "As", "As", "As", "As", "As", "Al", "Al", "As", "As", "In", "In", "In", "As", "As", "In", "Al", "Al", "Al", "Al", "As", "As", "As", "As", "As", "As", "As", "As", "In", "In", "In", "In", "Al", "As", "Al", "As", "Al", "As", "Al", "As", "As", "As", "As", "As", "In", "In", "In", "In", "Al", "As", "Al", "As", "Al", "As", "Al", "As", "As", "As", "As", "As", "In", "In", "In", "In", "Al", "As", "Al", "As", "Al", "As", "Al", "As", "As", "As", "As", "As", "In", "In", "In", "In", "Al", "Al", "As", "Al", "Al", "As", "As", "As", "As", "As", "In", "In", "In", "In", "As", "As", "As", "Zr", "Zr", "Zr", "Zr", "Zr", "Zr", "Zr", "Zr", "Si", "Si", "Si", "Si", "Ru", "Ru", "Ru", "Ru", "Si", "Si", "Si", "Si", "Ru", "Ru", "Ru", "Ru", "Zr", "Zr", "Zr", "Zr", "Ru", "Ru", "Ru", "Ru", "Si", "Si", "Si", "Si", "Zr", "Zr", "Zr", "Zr", "Zr", "Zr", "Zr", "Zr", "Si", "Si", "Si", "Si", "Ru", "Ru", "Ru", "Ru", "Si", "Si", "Si", "Si", "Ru", "Ru", "Ru", "Ru", "Zr", "Zr", "Zr", "Zr"], "cartesian_positions_angstrom": [[-0.474, 3.19, -14.446], [1.473, 5.795, -14.392], [-5.791, 7.257, -14.331], [-7.717, 4.694, -14.398], [-0.358, 7.528, -14.05], [-9.655, 6.17, -13.93], [-2.503, 4.592, -13.841], [-7.497, 9.118, -13.771], [-8.151, 11.968, -13.446], [-2.952, 7.243, -13.435], [-5.222, 4.39, -13.46], [-10.163, 8.916, -13.291], [-2.449, 2.192, -12.427], [-5.161, 9.664, -12.421], [-0.387, 5.263, -12.198], [-7.677, 6.816, -12.178], [0.063, 2.581, -12.018], [2.236, 5.448, -11.938], [-5.028, 6.776, -11.871], [-10.296, 6.304, -11.596], [-0.974, 8.022, -11.653], [-8.099, 9.762, -11.351], [-3.15, 4.982, -11.292], [-8.207, 4.588, -9.718], [-0.202, 4.673, -9.36], [-6.166, 8.678, -9.535], [-2.05, 2.709, -9.5], [-1.955, 9.013, -9.262], [-8.279, 10.293, -8.993], [-3.971, 4.556, -9.04], [1.888, 3.187, -9.06], [-8.305, 5.806, -7.417], [-0.011, 5.903, -7.272], [-8.349, 11.855, -7.175], [-4.123, 5.996, -7.16], [-6.236, 7.233, -7.344], [-10.388, 7.175, -7.309], [-2.053, 7.296, -7.286], [-2.091, 1.334, -7.252], [-8.311, 4.554, -5.194], [-4.156, 4.554, -5.194], [-8.311, 10.455, -5.194], [0.0, 4.554, -5.194], [-6.233, 8.852, -5.194], [-6.233, 2.951, -5.194], [2.078, 2.951, -5.194], [-2.078, 2.951, -5.194], [-8.311, 5.901, -3.117], [-6.233, 7.249, -3.117], [-4.156, 5.901, -3.117], [-2.078, 7.249, -3.117], [4.156, 5.901, -3.117], [-10.389, 7.249, -3.117], [0.0, 5.901, -3.117], [-2.078, 1.348, -3.117], [-8.311, 4.554, -1.039], [-4.156, 4.554, -1.039], [-8.311, 10.455, -1.039], [0.0, 4.554, -1.039], [-6.233, 8.852, -1.039], [-6.233, 2.951, -1.039], [2.078, 2.951, -1.039], [-2.078, 2.951, -1.039], [-8.311, 5.901, 1.039], [-6.233, 7.249, 1.039], [-4.156, 5.901, 1.039], [-2.078, 7.249, 1.039], [4.156, 5.901, 1.039], [-10.389, 7.249, 1.039], [0.0, 5.901, 1.039], [-2.078, 1.348, 1.039], [-8.311, 4.554, 3.117], [-4.156, 4.554, 3.117], [-8.311, 10.455, 3.117], [0.0, 4.554, 3.117], [-6.233, 8.852, 3.117], [-6.233, 2.951, 3.117], [2.078, 2.951, 3.117], [-2.078, 2.951, 3.117], [-8.311, 5.901, 5.194], [-6.233, 7.249, 5.194], [-4.156, 5.901, 5.194], [-2.078, 7.249, 5.194], [4.156, 5.901, 5.194], [-10.389, 7.249, 5.194], [0.0, 5.901, 5.194], [-2.078, 1.348, 5.194], [-0.001, 4.5, 7.195], [-4.159, 4.518, 7.23], [-8.22, 10.407, 7.214], [-8.4, 4.562, 7.27], [-2.14, 8.929, 7.225], [-10.345, 8.908, 7.208], [-2.094, 2.898, 7.359], [-6.192, 8.65, 7.492], [0.049, 6.024, 9.08], [-8.395, 11.911, 9.126], [-2.126, 7.195, 9.198], [-4.15, 5.749, 9.349], [-8.265, 5.846, 9.374], [-10.382, 7.302, 9.304], [-2.103, 1.464, 9.615], [-6.188, 7.169, 9.761], [-4.611, 10.1, 11.143], [-0.104, 5.106, 11.318], [-7.345, 10.557, 11.218], [-3.48, 3.906, 11.417], [1.548, 2.921, 11.373], [-1.906, 7.656, 11.747], [-8.457, 8.098, 12.573], [-0.258, 1.088, 12.806], [-5.394, 5.662, 12.862], [1.244, 7.051, 12.962], [-5.7, 8.374, 12.902], [-7.97, 5.398, 13.41], [-0.332, 3.892, 13.624], [-8.649, 10.559, 14.307], [-5.406, 3.219, 14.191], [-3.262, 6.213, 14.378], [-10.514, 7.388, 14.376], [-5.979, 10.59, 14.743], [-2.76, 3.401, 14.681], [-0.645, 6.443, 14.797], [-7.862, 7.858, 14.884], [-4.06, 8.976, 15.199], [1.333, 5.016, 15.317], [-0.903, 1.568, 15.219], [-5.921, 6.375, 15.296], [2.865, 5.762, 17.013], [-6.53, 4.26, 16.423], [0.832, 2.842, 16.383], [-4.259, 7.094, 16.826], [-1.935, 7.696, 16.647], [-11.45, 5.754, 16.656], [-4.154, 4.423, 16.621], [-9.219, 9.143, 16.642], [0.858, 7.546, 16.688], [-8.615, 5.976, 16.656], [-1.319, 4.593, 16.692], [-6.371, 8.894, 16.801], [1.159, 4.548, 18.168], [-3.864, 9.28, 18.113], [-0.711, 1.995, 18.076], [-6.077, 5.995, 18.126], [-0.7, 6.411, 18.59], [-5.886, 10.811, 18.662], [-2.778, 3.43, 18.623], [-7.983, 7.754, 18.594], [-8.422, 10.493, 19.214], [-5.376, 3.264, 18.99], [-10.578, 7.696, 18.867], [-3.264, 6.149, 19.109], [1.478, 6.86, 19.985], [-7.965, 5.444, 20.222], [-0.737, 4.051, 20.147], [-5.856, 8.294, 20.038], [1.873, 4.102, 20.577], [-3.3, 8.576, 20.514], [-0.131, 1.296, 20.518], [-5.37, 5.567, 20.586], [-8.712, 8.187, 20.982], [-1.257, 7.028, 21.008], [-6.464, 11.567, 21.06], [-3.478, 3.793, 21.047], [-7.095, 9.486, 22.181], [0.563, 7.668, 22.476], [-8.986, 6.378, 22.679], [-1.872, 4.985, 22.508], [0.513, 5.162, 22.494], [-4.736, 9.501, 22.507], [-1.34, 2.502, 22.522], [-6.638, 6.92, 22.5], [-9.104, 11.363, 22.477], [-5.935, 3.663, 22.469], [-11.052, 8.176, 22.52], [-3.826, 6.756, 22.45]]}, "structure_relaxed_in_r2scan": {"lattice_angstrom": [[4.156, 5.901, 0.0], [-12.467, 5.901, 0.0], [-0.78, 3.976, 38.342]], "species": ["Ru", "Ru", "Ru", "Ru", "Si", "Si", "Si", "Si", "Zr", "Zr", "Zr", "Zr", "Zr", "Zr", "Zr", "Zr", "As", "As", "As", "As", "As", "Al", "Al", "As", "As", "In", "In", "In", "As", "As", "In", "Al", "Al", "Al", "Al", "As", "As", "As", "As", "As", "As", "As", "As", "In", "In", "In", "In", "Al", "As", "Al", "As", "Al", "As", "Al", "As", "As", "As", "As", "As", "In", "In", "In", "In", "Al", "As", "Al", "As", "Al", "As", "Al", "As", "As", "As", "As", "As", "In", "In", "In", "In", "Al", "As", "Al", "As", "Al", "As", "Al", "As", "As", "As", "As", "As", "In", "In", "In", "In", "Al", "Al", "As", "Al", "Al", "As", "As", "As", "As", "As", "In", "In", "In", "In", "As", "As", "As", "Zr", "Zr", "Zr", "Zr", "Zr", "Zr", "Zr", "Zr", "Si", "Si", "Si", "Si", "Ru", "Ru", "Ru", "Ru", "Si", "Si", "Si", "Si", "Ru", "Ru", "Ru", "Ru", "Zr", "Zr", "Zr", "Zr", "Ru", "Ru", "Ru", "Ru", "Si", "Si", "Si", "Si", "Zr", "Zr", "Zr", "Zr", "Zr", "Zr", "Zr", "Zr", "Si", "Si", "Si", "Si", "Ru", "Ru", "Ru", "Ru", "Si", "Si", "Si", "Si", "Ru", "Ru", "Ru", "Ru", "Zr", "Zr", "Zr", "Zr"], "cartesian_positions_angstrom": [[-0.49, 3.176, -14.462], [1.435, 5.77, -14.422], [-5.839, 7.191, -14.345], [-7.745, 4.666, -14.381], [-0.383, 7.481, -14.024], [-9.689, 6.147, -13.91], [-2.546, 4.561, -13.861], [-7.533, 9.076, -13.798], [-8.176, 11.917, -13.433], [-2.961, 7.239, -13.407], [-5.267, 4.345, -13.454], [-10.174, 8.9, -13.271], [-2.479, 2.168, -12.42], [-5.181, 9.611, -12.478], [-0.416, 5.22, -12.229], [-7.724, 6.749, -12.121], [0.032, 2.552, -12.037], [2.198, 5.427, -11.942], [-5.068, 6.733, -11.894], [-10.353, 6.221, -11.555], [-0.981, 8.014, -11.613], [-8.154, 9.704, -11.37], [-3.221, 4.992, -11.325], [-8.185, 4.639, -9.71], [-0.204, 4.644, -9.35], [-6.155, 8.758, -9.48], [-2.057, 2.692, -9.485], [-1.952, 9.02, -9.268], [-8.262, 10.374, -9.05], [-3.958, 4.549, -9.054], [1.924, 3.218, -9.063], [-8.294, 5.819, -7.406], [-0.015, 5.895, -7.274], [-8.335, 11.875, -7.168], [-4.118, 5.991, -7.169], [-6.222, 7.239, -7.327], [-10.372, 7.198, -7.305], [-2.052, 7.308, -7.287], [-2.098, 1.326, -7.238], [-8.311, 4.554, -5.194], [-4.156, 4.554, -5.194], [-8.311, 10.455, -5.194], [0.0, 4.554, -5.194], [-6.233, 8.852, -5.194], [-6.233, 2.951, -5.194], [2.078, 2.951, -5.194], [-2.078, 2.951, -5.194], [-8.311, 5.901, -3.117], [-6.233, 7.249, -3.117], [-4.156, 5.901, -3.117], [-2.078, 7.249, -3.117], [4.156, 5.901, -3.117], [-10.389, 7.249, -3.117], [0.0, 5.901, -3.117], [-2.078, 1.348, -3.117], [-8.311, 4.554, -1.039], [-4.156, 4.554, -1.039], [-8.311, 10.455, -1.039], [0.0, 4.554, -1.039], [-6.233, 8.852, -1.039], [-6.233, 2.951, -1.039], [2.078, 2.951, -1.039], [-2.078, 2.951, -1.039], [-8.311, 5.901, 1.039], [-6.233, 7.249, 1.039], [-4.156, 5.901, 1.039], [-2.078, 7.249, 1.039], [4.156, 5.901, 1.039], [-10.389, 7.249, 1.039], [0.0, 5.901, 1.039], [-2.078, 1.348, 1.039], [-8.311, 4.554, 3.117], [-4.156, 4.554, 3.117], [-8.311, 10.455, 3.117], [0.0, 4.554, 3.117], [-6.233, 8.852, 3.117], [-6.233, 2.951, 3.117], [2.078, 2.951, 3.117], [-2.078, 2.951, 3.117], [-8.311, 5.901, 5.194], [-6.233, 7.249, 5.194], [-4.156, 5.901, 5.194], [-2.078, 7.249, 5.194], [4.156, 5.901, 5.194], [-10.389, 7.249, 5.194], [0.0, 5.901, 5.194], [-2.078, 1.348, 5.194], [-0.054, 4.521, 7.222], [-4.193, 4.506, 7.221], [-8.306, 10.418, 7.189], [-8.403, 4.546, 7.257], [-2.16, 8.874, 7.268], [-10.417, 8.885, 7.235], [-2.113, 2.872, 7.379], [-6.248, 8.715, 7.36], [0.015, 5.985, 9.179], [-8.398, 11.807, 9.22], [-2.148, 7.212, 9.312], [-4.156, 5.745, 9.347], [-8.348, 5.838, 9.36], [-10.45, 7.26, 9.326], [-2.123, 1.424, 9.624], [-6.296, 7.216, 9.581], [-4.5, 10.11, 11.214], [-0.054, 5.015, 11.388], [-7.184, 9.754, 10.633], [-3.814, 3.697, 11.302], [1.54, 2.84, 11.426], [-2.586, 8.024, 11.792], [-8.413, 8.066, 12.638], [-0.214, 1.062, 12.844], [-5.334, 5.683, 12.87], [1.32, 7.007, 12.991], [-5.663, 8.383, 13.134], [-7.866, 5.388, 13.567], [-0.261, 3.855, 13.687], [-8.6, 10.586, 14.336], [-5.281, 3.233, 14.186], [-3.187, 6.22, 14.356], [-10.461, 7.45, 14.425], [-5.942, 10.629, 14.818], [-2.682, 3.369, 14.721], [-0.591, 6.473, 14.819], [-7.804, 7.886, 14.948], [-4.045, 8.938, 15.226], [1.378, 5.021, 15.353], [-0.837, 1.566, 15.311], [-5.858, 6.399, 15.341], [2.898, 5.77, 17.102], [-6.511, 4.288, 16.382], [0.863, 2.869, 16.448], [-4.159, 7.041, 16.853], [-1.86, 7.723, 16.693], [-11.411, 5.766, 16.723], [-4.115, 4.413, 16.642], [-9.185, 9.147, 16.653], [0.904, 7.541, 16.751], [-8.585, 6.015, 16.718], [-1.293, 4.648, 16.735], [-6.306, 8.9, 16.875], [1.185, 4.568, 18.211], [-3.804, 9.286, 18.142], [-0.66, 2.011, 18.132], [-6.012, 6.006, 18.166], [-0.664, 6.433, 18.651], [-5.846, 10.827, 18.717], [-2.742, 3.45, 18.66], [-7.937, 7.763, 18.661], [-8.362, 10.506, 19.306], [-5.333, 3.28, 19.027], [-10.529, 7.699, 18.938], [-3.223, 6.167, 19.19], [1.534, 6.872, 20.01], [-7.929, 5.447, 20.257], [-0.707, 4.076, 20.191], [-5.814, 8.316, 20.115], [1.897, 4.116, 20.617], [-3.258, 8.582, 20.569], [-0.081, 1.332, 20.575], [-5.335, 5.573, 20.638], [-8.666, 8.185, 21.041], [-1.197, 7.067, 21.07], [-6.419, 11.599, 21.104], [-3.477, 3.807, 21.113], [-7.097, 9.534, 22.21], [0.664, 7.64, 22.54], [-8.954, 6.362, 22.749], [-1.825, 5.007, 22.552], [0.545, 5.159, 22.56], [-4.726, 9.504, 22.543], [-1.274, 2.536, 22.569], [-6.607, 6.935, 22.612], [-9.127, 11.422, 22.523], [-5.905, 3.685, 22.54], [-11.001, 8.215, 22.585], [-3.802, 6.763, 22.519]]}}, {"contact_face": "(10-10)", "contact_strains_percent": [4.9, -5.3], "area_angstrom2": 98.1, "formula": "Al24As52In25Ru31Si32Zr37", "electron_barrier_eV": 0.21, "hole_barrier_eV": 1.15, "interface_energy_J_per_m2": 1.18, "rough_electron_barriers_at_the_semiconductors_upper_and_lower_faces_from_the_field_in_its_middle_eV": [0.28, 0.13], "k_mesh": [4, 2, 1], "largest_force_eV_per_angstrom": 0.091, "relaxation_settled": true, "thickest_mixed_layer_angstrom": 1.0, "contact_atoms": 100, "contact_atoms_over_3.6_angstrom_from_the_semiconductors": 71, "structure_from_the_learned_potential": {"lattice_angstrom": [[4.156, 5.901, 0.0], [-12.467, 5.901, 0.0], [-2.416, 2.321, 42.832]], "species": ["Zr", "Zr", "Zr", "Zr", "Si", "Si", "Si", "Si", "Ru", "Ru", "Ru", "Ru", "Si", "Si", "Ru", "Ru", "Zr", "Ru", "Zr", "Zr", "Zr", "Si", "Si", "In", "As", "Zr", "In", "As", "As", "In", "As", "In", "Al", "As", "Al", "As", "Al", "Al", "As", "As", "As", "As", "As", "As", "In", "In", "In", "In", "Al", "Al", "Al", "Al", "As", "As", "As", "As", "As", "As", "As", "As", "In", "In", "In", "In", "Al", "As", "Al", "As", "Al", "As", "Al", "As", "As", "As", "As", "As", "In", "In", "In", "In", "Al", "As", "Al", "As", "Al", "As", "Al", "As", "As", "As", "As", "As", "In", "In", "In", "In", "Al", "As", "Al", "As", "Al", "As", "Al", "As", "As", "As", "As", "In", "As", "In", "In", "In", "As", "Al", "Al", "Al", "Al", "As", "As", "As", "In", "As", "As", "As", "As", "Zr", "Zr", "Zr", "Zr", "Zr", "Zr", "Zr", "Zr", "Si", "Si", "Si", "Si", "Ru", "Ru", "Ru", "Ru", "Si", "Si", "Si", "Si", "Ru", "Ru", "Ru", "Ru", "Zr", "Zr", "Zr", "Zr", "Ru", "Ru", "Ru", "Ru", "Si", "Si", "Si", "Si", "Zr", "Zr", "Zr", "Zr", "Zr", "Zr", "Zr", "Zr", "Si", "Si", "Si", "Si", "Ru", "Ru", "Ru", "Ru", "Si", "Si", "Si", "Si", "Ru", "Ru", "Ru", "Ru", "Zr", "Zr", "Zr", "Zr", "Ru", "Ru", "Ru", "Ru", "Si", "Si", "Si", "Si", "Zr", "Zr", "Zr", "Zr"], "cartesian_positions_angstrom": [[-4.378, 7.992, -18.287], [-6.47, 5.058, -18.239], [2.865, 6.538, -18.136], [0.851, 3.604, -18.149], [-9.041, 4.738, -17.74], [-1.749, 3.36, -17.736], [0.261, 6.437, -17.694], [-6.942, 7.844, -17.682], [-3.796, 4.818, -17.354], [-8.794, 9.775, -17.32], [-1.462, 8.27, -17.316], [-11.024, 6.183, -17.269], [-10.058, 8.069, -16.32], [-3.079, 6.883, -16.266], [-5.44, 6.79, -15.886], [-0.21, 2.307, -15.853], [-3.371, 2.413, -15.804], [-3.66, 9.352, -15.789], [-6.487, 9.73, -15.745], [-1.194, 5.108, -15.733], [-8.101, 6.238, -15.738], [3.8, 5.725, -15.707], [-5.646, 4.394, -15.723], [1.594, 4.151, -14.738], [-3.85, 5.148, -14.189], [-10.878, 6.725, -14.1], [-2.122, 8.157, -13.938], [0.241, 6.381, -13.862], [-8.908, 4.583, -13.686], [-6.202, 7.9, -13.565], [-8.386, 10.354, -13.505], [-1.383, 2.209, -13.535], [-4.107, 5.764, -11.558], [-10.386, 7.331, -11.53], [-8.476, 5.736, -11.442], [-2.178, 7.347, -11.432], [0.045, 6.267, -11.379], [-8.236, 11.738, -11.349], [-6.285, 6.922, -11.252], [-1.893, 1.421, -11.145], [0.059, 4.686, -9.434], [-4.116, 4.543, -9.387], [-8.409, 4.483, -9.333], [-8.263, 10.37, -9.328], [-10.41, 8.888, -9.384], [-2.095, 8.923, -9.324], [-6.252, 8.716, -9.302], [-1.978, 3.094, -9.172], [-4.146, 5.887, -7.281], [-8.361, 5.882, -7.27], [-8.289, 11.78, -7.267], [0.025, 5.932, -7.268], [-10.409, 7.27, -7.308], [-2.073, 7.256, -7.3], [-2.036, 1.344, -7.244], [-6.252, 7.172, -7.227], [-8.311, 4.554, -5.194], [-4.156, 4.554, -5.194], [-8.311, 10.455, -5.194], [0.0, 4.554, -5.194], [-6.233, 8.852, -5.194], [-6.233, 2.951, -5.194], [2.078, 2.951, -5.194], [-2.078, 2.951, -5.194], [-8.311, 5.901, -3.117], [-6.233, 7.249, -3.117], [-4.156, 5.901, -3.117], [-2.078, 7.249, -3.117], [4.156, 5.901, -3.117], [-10.389, 7.249, -3.117], [0.0, 5.901, -3.117], [-2.078, 1.348, -3.117], [-8.311, 4.554, -1.039], [-4.156, 4.554, -1.039], [-8.311, 10.455, -1.039], [0.0, 4.554, -1.039], [-6.233, 8.852, -1.039], [-6.233, 2.951, -1.039], [2.078, 2.951, -1.039], [-2.078, 2.951, -1.039], [-8.311, 5.901, 1.039], [-6.233, 7.249, 1.039], [-4.156, 5.901, 1.039], [-2.078, 7.249, 1.039], [4.156, 5.901, 1.039], [-10.389, 7.249, 1.039], [0.0, 5.901, 1.039], [-2.078, 1.348, 1.039], [-8.311, 4.554, 3.117], [-4.156, 4.554, 3.117], [-8.311, 10.455, 3.117], [0.0, 4.554, 3.117], [-6.233, 8.852, 3.117], [-6.233, 2.951, 3.117], [2.078, 2.951, 3.117], [-2.078, 2.951, 3.117], [-8.311, 5.901, 5.194], [-6.233, 7.249, 5.194], [-4.156, 5.901, 5.194], [-2.078, 7.249, 5.194], [4.156, 5.901, 5.194], [-10.389, 7.249, 5.194], [0.0, 5.901, 5.194], [-2.078, 1.348, 5.194], [0.032, 4.457, 7.166], [-4.105, 4.494, 7.189], [-8.314, 10.404, 7.267], [-6.273, 3.098, 7.142], [-8.369, 4.657, 7.364], [-2.041, 2.845, 7.342], [-6.222, 8.81, 7.369], [-10.38, 8.759, 7.349], [-1.976, 7.181, 8.984], [-4.188, 6.06, 9.023], [-0.108, 5.559, 9.328], [-8.257, 11.763, 9.295], [-8.422, 6.162, 9.398], [1.966, 7.047, 9.55], [-6.171, 7.339, 9.728], [-10.557, 7.502, 9.675], [-1.509, 3.519, 10.883], [-8.653, 10.019, 11.204], [-3.59, 5.205, 11.255], [-1.77, 8.211, 11.235], [-8.91, 4.813, 11.443], [1.188, 3.592, 11.837], [-6.261, 5.047, 11.909], [-4.468, 8.047, 12.123], [2.846, 6.665, 12.28], [-8.746, 7.402, 12.911], [-1.542, 6.018, 13.059], [-3.791, 3.001, 12.922], [-6.804, 10.595, 13.103], [-11.42, 7.321, 13.438], [-9.384, 10.094, 13.606], [-2.23, 8.751, 13.614], [-4.206, 5.673, 13.633], [-0.838, 3.158, 13.781], [1.083, 5.655, 13.955], [-6.19, 7.096, 13.98], [-8.15, 4.622, 13.953], [-5.751, 9.288, 15.156], [-0.638, 4.982, 15.472], [-7.737, 6.351, 15.623], [-2.488, 1.899, 15.042], [-0.705, 7.652, 15.347], [-8.138, 8.819, 15.331], [-2.97, 4.38, 15.344], [-10.059, 6.307, 15.349], [-3.61, 7.517, 15.445], [1.474, 3.178, 15.474], [-5.729, 4.577, 15.504], [3.736, 6.058, 15.414], [-8.338, 4.234, 16.806], [1.197, 6.079, 16.815], [-6.039, 7.544, 16.87], [-1.039, 2.792, 16.765], [-2.118, 8.634, 17.379], [-9.389, 10.167, 17.331], [-4.148, 5.699, 17.353], [-11.446, 7.187, 17.35], [-6.79, 10.3, 17.654], [-1.568, 5.902, 17.756], [-8.874, 7.425, 17.794], [-3.678, 2.912, 17.752], [-4.198, 8.098, 18.915], [0.972, 3.695, 18.796], [-6.328, 5.23, 18.737], [-1.092, 0.761, 18.834], [-8.897, 4.982, 19.234], [0.494, 6.435, 19.297], [-6.782, 7.971, 19.282], [-1.603, 3.536, 19.255], [-10.8, 6.729, 19.772], [-1.531, 7.975, 19.8], [-8.77, 9.568, 19.776], [-3.459, 5.316, 19.764], [-8.335, 11.585, 21.129], [-3.181, 7.199, 21.379], [-10.422, 8.664, 21.267], [-5.153, 4.169, 20.995], [-7.516, 3.91, 21.178], [1.763, 5.219, 21.214], [-5.515, 6.677, 21.186], [-0.271, 2.403, 21.192], [-6.211, 9.782, 21.202], [-1.064, 5.358, 21.25], [-8.325, 6.828, 21.165], [-3.095, 2.4, 21.188], [-10.829, 6.64, 22.602], [-1.43, 8.257, 22.656], [-8.728, 9.632, 22.638], [-3.58, 5.073, 22.624], [-8.835, 5.012, 23.112], [0.484, 6.496, 23.126], [-6.789, 7.902, 23.086], [-1.603, 3.483, 23.178], [-1.062, 0.691, 23.499], [-4.25, 8.18, 23.699], [0.957, 3.694, 23.734], [-6.226, 5.135, 23.48]]}, "structure_relaxed_in_r2scan": {"lattice_angstrom": [[4.156, 5.901, 0.0], [-12.467, 5.901, 0.0], [-2.412, 2.339, 42.855]], "species": ["Zr", "Zr", "Zr", "Zr", "Si", "Si", "Si", "Si", "Ru", "Ru", "Ru", "Ru", "Si", "Si", "Ru", "Ru", "Zr", "Ru", "Zr", "Zr", "Zr", "Si", "Si", "In", "As", "Zr", "In", "As", "As", "In", "As", "In", "Al", "As", "Al", "As", "Al", "Al", "As", "As", "As", "As", "As", "As", "In", "In", "In", "In", "Al", "Al", "Al", "Al", "As", "As", "As", "As", "As", "As", "As", "As", "In", "In", "In", "In", "Al", "As", "Al", "As", "Al", "As", "Al", "As", "As", "As", "As", "As", "In", "In", "In", "In", "Al", "As", "Al", "As", "Al", "As", "Al", "As", "As", "As", "As", "As", "In", "In", "In", "In", "Al", "As", "Al", "As", "Al", "As", "Al", "As", "As", "As", "As", "In", "As", "In", "In", "In", "As", "Al", "Al", "Al", "Al", "As", "As", "As", "In", "As", "As", "As", "As", "Zr", "Zr", "Zr", "Zr", "Zr", "Zr", "Zr", "Zr", "Si", "Si", "Si", "Si", "Ru", "Ru", "Ru", "Ru", "Si", "Si", "Si", "Si", "Ru", "Ru", "Ru", "Ru", "Zr", "Zr", "Zr", "Zr", "Ru", "Ru", "Ru", "Ru", "Si", "Si", "Si", "Si", "Zr", "Zr", "Zr", "Zr", "Zr", "Zr", "Zr", "Zr", "Si", "Si", "Si", "Si", "Ru", "Ru", "Ru", "Ru", "Si", "Si", "Si", "Si", "Ru", "Ru", "Ru", "Ru", "Zr", "Zr", "Zr", "Zr", "Ru", "Ru", "Ru", "Ru", "Si", "Si", "Si", "Si", "Zr", "Zr", "Zr", "Zr"], "cartesian_positions_angstrom": [[-4.377, 7.938, -18.267], [-6.53, 5.096, -18.337], [2.867, 6.535, -18.126], [0.792, 3.639, -18.187], [-9.078, 4.691, -17.791], [-1.785, 3.358, -17.717], [0.254, 6.441, -17.687], [-6.937, 7.893, -17.692], [-3.833, 4.855, -17.36], [-8.833, 9.76, -17.281], [-1.474, 8.259, -17.315], [-11.024, 6.148, -17.288], [-10.106, 8.037, -16.348], [-3.099, 6.904, -16.246], [-5.466, 6.798, -15.82], [-0.125, 2.229, -15.82], [-3.447, 2.492, -15.78], [-3.696, 9.376, -15.756], [-6.496, 9.722, -15.726], [-1.254, 5.168, -15.749], [-8.097, 6.23, -15.799], [3.868, 5.718, -15.7], [-5.694, 4.409, -15.768], [1.634, 4.329, -15.024], [-3.87, 5.02, -14.158], [-10.845, 6.771, -14.049], [-2.174, 8.136, -13.945], [0.232, 6.392, -13.864], [-8.952, 4.659, -13.696], [-6.243, 7.876, -13.539], [-8.386, 10.384, -13.486], [-1.414, 2.343, -13.562], [-4.114, 5.706, -11.58], [-10.366, 7.371, -11.489], [-8.484, 5.758, -11.47], [-2.186, 7.306, -11.43], [0.064, 6.275, -11.401], [-8.197, 11.753, -11.336], [-6.276, 6.888, -11.214], [-1.864, 1.419, -11.182], [0.071, 4.702, -9.427], [-4.128, 4.518, -9.371], [-8.392, 4.485, -9.343], [-8.244, 10.385, -9.302], [-10.397, 8.911, -9.364], [-2.104, 8.89, -9.344], [-6.237, 8.718, -9.314], [-1.964, 3.092, -9.213], [-4.146, 5.878, -7.291], [-8.35, 5.877, -7.285], [-8.284, 11.795, -7.264], [0.029, 5.942, -7.274], [-10.394, 7.278, -7.301], [-2.076, 7.254, -7.288], [-2.031, 1.363, -7.254], [-6.246, 7.18, -7.225], [-8.311, 4.554, -5.194], [-4.156, 4.554, -5.194], [-8.311, 10.455, -5.194], [0.0, 4.554, -5.194], [-6.233, 8.852, -5.194], [-6.233, 2.951, -5.194], [2.078, 2.951, -5.194], [-2.078, 2.951, -5.194], [-8.311, 5.901, -3.117], [-6.233, 7.249, -3.117], [-4.156, 5.901, -3.117], [-2.078, 7.249, -3.117], [4.156, 5.901, -3.117], [-10.389, 7.249, -3.117], [0.0, 5.901, -3.117], [-2.078, 1.348, -3.117], [-8.311, 4.554, -1.039], [-4.156, 4.554, -1.039], [-8.311, 10.455, -1.039], [0.0, 4.554, -1.039], [-6.233, 8.852, -1.039], [-6.233, 2.951, -1.039], [2.078, 2.951, -1.039], [-2.078, 2.951, -1.039], [-8.311, 5.901, 1.039], [-6.233, 7.249, 1.039], [-4.156, 5.901, 1.039], [-2.078, 7.249, 1.039], [4.156, 5.901, 1.039], [-10.389, 7.249, 1.039], [0.0, 5.901, 1.039], [-2.078, 1.348, 1.039], [-8.311, 4.554, 3.117], [-4.156, 4.554, 3.117], [-8.311, 10.455, 3.117], [0.0, 4.554, 3.117], [-6.233, 8.852, 3.117], [-6.233, 2.951, 3.117], [2.078, 2.951, 3.117], [-2.078, 2.951, 3.117], [-8.311, 5.901, 5.194], [-6.233, 7.249, 5.194], [-4.156, 5.901, 5.194], [-2.078, 7.249, 5.194], [4.156, 5.901, 5.194], [-10.389, 7.249, 5.194], [0.0, 5.901, 5.194], [-2.078, 1.348, 5.194], [0.041, 4.476, 7.188], [-4.097, 4.486, 7.172], [-8.316, 10.423, 7.263], [-6.266, 3.095, 7.149], [-8.365, 4.652, 7.361], [-2.019, 2.859, 7.336], [-6.23, 8.809, 7.39], [-10.378, 8.771, 7.346], [-1.952, 7.151, 8.929], [-4.146, 6.073, 8.992], [-0.054, 5.618, 9.367], [-8.285, 11.795, 9.313], [-8.405, 6.143, 9.405], [1.979, 7.159, 9.526], [-6.152, 7.319, 9.686], [-10.532, 7.46, 9.627], [-1.453, 3.618, 10.952], [-8.635, 10.054, 11.161], [-3.598, 5.275, 11.268], [-1.781, 8.244, 11.203], [-8.929, 4.804, 11.468], [1.231, 3.486, 11.771], [-6.265, 5.046, 11.906], [-4.484, 8.018, 12.127], [2.815, 6.658, 12.256], [-8.742, 7.376, 12.945], [-1.535, 6.079, 13.03], [-3.812, 2.995, 12.897], [-6.829, 10.547, 13.13], [-11.434, 7.301, 13.424], [-9.457, 10.089, 13.557], [-2.23, 8.784, 13.594], [-4.204, 5.642, 13.642], [-0.819, 3.168, 13.757], [1.08, 5.689, 13.931], [-6.18, 7.096, 13.969], [-8.159, 4.652, 13.966], [-5.748, 9.309, 15.19], [-0.647, 5.028, 15.439], [-7.73, 6.345, 15.661], [-2.483, 1.909, 15.021], [-0.702, 7.716, 15.345], [-8.119, 8.829, 15.254], [-2.952, 4.378, 15.368], [-10.069, 6.329, 15.347], [-3.598, 7.506, 15.436], [1.445, 3.172, 15.467], [-5.729, 4.576, 15.532], [3.734, 6.033, 15.375], [-8.352, 4.22, 16.828], [1.182, 6.089, 16.789], [-6.036, 7.551, 16.872], [-1.053, 2.779, 16.758], [-2.111, 8.603, 17.393], [-9.416, 10.158, 17.314], [-4.153, 5.721, 17.373], [-11.458, 7.186, 17.34], [-6.819, 10.307, 17.726], [-1.573, 5.884, 17.733], [-8.888, 7.414, 17.798], [-3.68, 2.929, 17.774], [-4.193, 8.107, 18.934], [0.986, 3.676, 18.849], [-6.34, 5.214, 18.723], [-1.116, 0.768, 18.802], [-8.895, 4.982, 19.244], [0.473, 6.432, 19.288], [-6.783, 7.944, 19.27], [-1.601, 3.554, 19.256], [-10.777, 6.804, 19.769], [-1.537, 7.944, 19.826], [-8.827, 9.487, 19.786], [-3.458, 5.354, 19.777], [-8.397, 11.613, 21.044], [-3.158, 7.183, 21.429], [-10.347, 8.577, 21.5], [-5.112, 4.132, 20.942], [-7.498, 3.898, 21.208], [1.707, 5.156, 21.195], [-5.516, 6.69, 21.229], [-0.223, 2.471, 21.205], [-6.245, 9.774, 21.191], [-1.062, 5.346, 21.265], [-8.309, 6.802, 21.176], [-3.049, 2.352, 21.198], [-10.912, 6.464, 22.602], [-1.411, 8.304, 22.692], [-8.665, 9.768, 22.657], [-3.61, 5.046, 22.667], [-8.86, 4.997, 23.126], [0.465, 6.512, 23.159], [-6.797, 7.924, 23.109], [-1.597, 3.473, 23.19], [-1.095, 0.704, 23.473], [-4.256, 8.173, 23.727], [0.954, 3.733, 23.777], [-6.251, 5.155, 23.481]]}}], "notes_on_the_results": {"notes": ["in cell 1 the two interfaces together are rich in the semiconductor's anions, as the search could choose among a face's endings and add atoms; a real contact with fewer to draw on could have another barrier", "the search could add or remove atoms at the chemical potentials given, as if from a reservoir, and the interface energy includes what that gained; had the two crystals been their only source, with pure elements left over or the alloy's proportions shifted, the same cells would give 2.20 J/m², or less if those elements reacted in turn"]}, "run_times": ["structure search with the learned potential PET-MAD, 2 runs (176 to 201 atoms): 1,005 to 1,349 s each on 16 vCPUs (AMD EPYC).", "r²SCAN relaxation in our DFT code (176 atoms): 356 s on 16 vCPUs (AMD EPYC).", "r²SCAN single point in our DFT code (176 atoms): 173 s on 60 vCPUs (AMD EPYC).", "r²SCAN relaxation in our DFT code (201 atoms): 198 s on 60 vCPUs (AMD EPYC).", "r²SCAN single point in our DFT code (201 atoms): 147 s on 60 vCPUs (AMD EPYC)."]}